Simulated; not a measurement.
{"formula": "CaB3O4(OH)3·H2O", "space_group": "P2_1/c", "property": "relaxed structure and formation energy", "method": {"name": "r²SCAN", "program": "dft", "known_error": "On oxides and halides in our tests, it missed measured formation enthalpies by 0.07 eV per atom and volumes by 1% on average. Its competing phases and elements may have used any of our builds. Put on one zero, their energies agreed within 0.13 meV per atom in nine of ten, but about one magnetic run in fifty ended in another state."}, "notes": ["A learned potential took the relaxation's first steps, and DFT finished it. No distortion of lower symmetry was looked for, except any that an order of spins or orbitals brings, so the crystal may be unstable against one.", "The hull is built from a list of measured and predicted phases of these elements, in the same method. Most of those were relaxed by a learned potential and then loosely by DFT, which in a few left the potential's cell as it was.", "The formation energy leaves out zero-point energy, which matters with so much hydrogen.", "A label such as H1 counts that element's sites, in the structure's order.", "The formation energy is relative to fcc Ca, H₂ molecules, α-rhombohedral B and O₂ molecules.", "The gap in r²SCAN is typically 20 to 30% too narrow, by our tests."], "structure": {"cell": {"a": 6.054, "b": 11.251, "c": 8.78, "beta": 111.47}, "sites": [["Ca", "4e", 0.2332, 0.2058, 0.1335], ["H", "4e", 0.1785, 0.6058, 0.2983], ["H", "4e", 0.2077, 0.031, 0.5803], ["H", "4e", 0.2843, 0.527, 0.5175], ["H", "4e", 0.3627, 0.0781, 0.4144], ["H", "4e", 0.4823, 0.0305, 0.8206], ["B", "4e", 0.0077, 0.0533, 0.7229], ["B", "4e", 0.1858, 0.7105, 0.6682], ["B", "4e", 0.336, 0.6693, 0.9652], ["O", "4e", 0.0137, 0.1464, 0.8442], ["O", "4e", 0.0409, 0.5646, 0.3022], ["O", "4e", 0.1853, 0.7458, 0.0236], ["O", "4e", 0.2103, 0.081, 0.6728], ["O", "4e", 0.2203, 0.5553, 0.9142], ["O", "4e", 0.3585, 0.7321, 0.8175], ["O", "4e", 0.3795, 0.017, 0.1144], ["O", "4e", 0.4266, 0.1586, 0.4137]], "relaxed_in": "r²SCAN", "before_relaxation": {"source": "a calculated one from the Materials Project", "space_group": "P2_1/c", "cell": {"a": 6.041, "b": 11.194, "c": 8.793, "beta": 111.53}, "sites": [["Ca", "4e", 0.2341, 0.2053, 0.1323], ["H", "4e", 0.183, 0.6083, 0.2996], ["H", "4e", 0.2107, 0.0299, 0.5785], ["H", "4e", 0.2823, 0.5291, 0.5158], ["H", "4e", 0.3607, 0.0763, 0.4126], ["H", "4e", 0.4821, 0.0324, 0.8197], ["B", "4e", 0.0116, 0.0524, 0.7228], ["B", "4e", 0.1839, 0.7108, 0.6698], ["B", "4e", 0.3353, 0.6685, 0.967], ["O", "4e", 0.0167, 0.1467, 0.8429], ["O", "4e", 0.0459, 0.5655, 0.3037], ["O", "4e", 0.1839, 0.7447, 0.0258], ["O", "4e", 0.2136, 0.0801, 0.6718], ["O", "4e", 0.2182, 0.5538, 0.9144], ["O", "4e", 0.3569, 0.7325, 0.8196], ["O", "4e", 0.3771, 0.0141, 0.1144], ["O", "4e", 0.4272, 0.1571, 0.412]]}}, "values": {"formation_energy_eV_per_atom": -2.067, "energy_above_hull_meV_per_atom": 3, "cohesive_energy_eV_per_atom": 5.31, "band_gap_eV": 6.39, "gap_is_direct": false, "least_direct_gap_eV": 6.43, "density_g_per_cm3": 2.45, "volume_Å3_per_atom": 8.18, "magnetic_order": "none", "dimensions_of_bonding": 3, "is_polar": false, "nearest_neighbours_Å": {"H–O": 0.97, "B–O": 1.36, "Ca–O": 2.33}, "neighbours": {"Ca": "8 O (7 at 2.33 to 2.51 and 1 at 3.01 Å) [1 more O at 3.12 Å]", "H1": "1 O at 0.97 Å, facing 1 O at 2.10 Å (O–H···O 148°)", "H2, H3 and H5": "1 O at 0.97 to 0.98 Å, facing 1 O at 1.78 to 1.97 Å (O–H···O 161 to 176°)", "H4": "1 O at 0.99 Å, facing 1 O at 1.73 Å (O–H···O 173°)", "B1 and B3": "4 O at 1.45 to 1.53 Å", "B2": "3 O (1 at 1.36, 1 at 1.37 and 1 at 1.38 Å)", "O1, O3 and O6": "2 B at 1.36 to 1.53 Å (117 to 138° apart) and 1 Ca at 2.45 to 2.49 Å", "O2 and O4": "1 H at 0.97 to 0.98 Å, 1 B at 1.48 Å and 1 Ca at 2.43 to 2.51 Å", "O5": "2 B at 1.45 and 1.46 Å (118° apart)", "O7": "2 H at 0.97 and 0.98 Å (110° apart) and 1 Ca at 2.33 Å", "O8": "1 H at 0.99 Å, 1 B at 1.45 Å and 2 Ca at 2.37 and 3.01 Å"}, "shortest_distances_of_other_pairs_Å": {"Ca–B": 2.92}, "lowest_mixture_of_other_formulas": [{"formula": "CaB3O3(OH)5·H2O", "space_group": "P-1", "share_of_atoms": 0.588, "formation_energy_eV_per_atom": -1.917, "structure_is_from": "the Materials Project"}, {"formula": "CaB3O4(OH)3", "space_group": "P2_1/c", "share_of_atoms": 0.412, "formation_energy_eV_per_atom": -2.289, "structure_is_from": "the Materials Project"}], "energy_above_that_mixture_meV_per_atom": 3}, "measured": ["Measured: density 2.42 g/cm³ (colemanite, specific gravity).", "Measured: density 2.42 g/cm³ (colemanite, monoclinic).", "Measured on CaB3H5O8 (P21): volume 8.30 Å³/atom (diffraction)."], "notes_on_the_results": {"notes": ["Through its 8 O, Ca shares edges with 2 B, and corners with 2 Ca and 6 B. Through its 4 O, B1 shares corners with 3 Ca and 2 B (B–O–B 118 to 121°). Through its 3 O, B2 shares an edge with 1 Ca, and corners with 1 Ca and 3 B (B–O–B 117 to 138°). Through its 4 O, B3 shares an edge with 1 Ca, and corners with 2 Ca and 3 B (B–O–B 117 to 138°).", "Another structure of this formula, one from the Materials Project in space group P2_1, lies 2 meV per atom below the crystal, which counts as a tie, and has nearly the same volume.", "The relaxed crystal is itself among the listed phases, one from the Materials Project, and the Materials Project or the COD lists a sample in its space group.", "No moments survive from a start with parallel spins.", "The band gap is indirect, from a point near k = (0.44, 0, 0.22) to Γ. The least direct gap lies at Γ. Here k is in the reciprocal axes of the conventional cell."]}, "run_times": {"relaxation_and_ground_state": ["The learned potential PET-MAD, first guess at the structure, which DFT may not use (68 atoms): 76 s on 4 vCPUs (AMD EPYC).", "r²SCAN single point, 2 runs (68 atoms): 19 s (20 k-points, spin-polarised) and 22 s (90 k-points) on 16 vCPUs (AMD EPYC).", "r²SCAN relaxation (68 atoms, 20 k-points, 6 steps): 18 s on 16 vCPUs (AMD EPYC).", "r²SCAN single point with band energies, 3 runs (68 atoms, 20 k-points): from 14 s (bands at 20 k-points) to 32 s (bands at 75 k-points) on 16 vCPUs (AMD EPYC), summing to 61 s.", "Together these used 37 vCPU-minutes."]}}